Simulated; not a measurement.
{"formula": "BaCuCmO2(BO3)", "space_group": "P4bm", "property": "refractive index and optical absorption", "method": {"name": "r²SCAN by independent particles, moved to HSE06's gap, without excitons, local fields, phonons or spin–orbit coupling", "program": "dft", "known_error": "We have no test on magnets, and in our tests on 54 other crystals with direct gaps over 1.2 eV, it missed the refractive index measured below the gap by 3% on average."}, "notes": ["Spin–orbit coupling, which is left out, narrows the band gap by an estimated 0.05 eV, and may move the onsets by as much.", "The onsets share the error of HSE06's gap. We have no test on such magnets, and in our tests on four magnetic dioxides of actinides HSE06 missed the measured gap by 0.3 eV on average.", "The remaining notes are on the crystal's structure and ground state.", "Nearly all the compounds of Cm from which the hull is built are copies of like elements' compounds, so a missing competing phase is likelier than usual.", "r²SCAN can choose the wrong magnetic order, or give one to a crystal that really has none."], "caution": "Some of these results are doubtful; see the notes after them.", "structure": {"cell": {"a": 5.505, "c": 7.486}, "sites": [["Ba", "2a", 0, 0, 0], ["Cu", "2b", 0.5, 0, 0.2738], ["Cm", "2a", 0, 0, 0.4937], ["B", "2b", 0.5, 0, 0.7583], ["O", "2b", 0.5, 0, 0.9431], ["O", "4c", 0.1557, 0.6557, 0.67], ["O", "4c", 0.2525, 0.7525, 0.2887]], "relaxed_in": "r²SCAN", "starting_structure": "a guess, made by putting other elements into another crystal's structure, with its cell estimated from like compounds, by learned potentials and a fit to DFT's volumes"}, "values": {"refractive_index_at_long_wavelengths": 2.07, "electronic_permittivity": 4.29, "refractive_index_at_589_nm": 2.16, "refractive_index_at_589_nm_by_polarisation": {"across c": 2.27, "along c": 1.92}, "birefringence_at_long_wavelengths": 0.262, "birefringence_at_589_nm": 0.361, "abbe_number": 13, "onset_of_direct_absorption_at_1_per_μm_eV": 3.55, "onset_above_band_gap_eV": 0.74, "onset_of_direct_absorption_at_10_per_μm_eV": 3.61, "direct_absorption_at_589_nm_per_μm": 0, "efficiency_of_an_ideal_solar_cell_0.5_μm_thick_by_direct_absorption_percent": 0.9}, "ground_state": {"method": "r²SCAN", "program": "dft", "energy_above_hull_meV_per_atom": 0, "magnetic_order": "antiferromagnetic"}, "notes_on_the_results": {"notes": ["Every transition is moved up by 2.32 eV, which makes the least direct gap 3.44 eV, as in HSE06. The band gap in HSE06 is 2.81 eV, and without phonons nothing is absorbed between the two.", "The transition across r²SCAN's least direct gap, at M, is weak: its Kane energy 2|p|²/m is 0.01 eV, as a mean over polarisations (0.02 across c and 0.00 along c). No transition at that point up to 3.0 eV higher has a mean Kane energy of 1 eV.", "Some polarisation reaches 1 per μm at 3.54 eV, and at 4.77 eV all of them do, a spread of 1.23 eV. By axis, it is first reached at 3.54 eV across c and 4.77 eV along c.", "Up to 10 eV, the mean ε₂, smoothed by 0.1 eV, has a peak of 7.6 at 3.7 eV.", "Sunlight (AM1.5G) offers 3.0 mA/cm² above the band gap of 2.81 eV, of which a film 500 nm thick on a mirror, with no reflection at its front, absorbs 0.4 by direct transitions. With only the radiative loss of a perfect absorber with that gap, a film's efficiency would be 0.9%. With so indirect a gap a real film also absorbs with a phonon's help, as silicon does, and could be far more efficient. That is as uncertain as the absorption near the edge.", "The shift exceeds the gap that it corrects, so the strength of the absorption near the edge is uncertain. Where that absorption is strong, the index is uncertain too, even at long wavelengths. In a magnet one shift for all transitions is crude, and those within an ion's own shell, which colour many such crystals, are missing. Local fields, which are strong in a molecule or a molecular ion, would lower the index most along its bonds, and can halve the birefringence. If p, d or f levels of Cm form a band edge, spin–orbit coupling mixes them, which can brighten a weak or forbidden transition, though not one that parity forbids, and can shrink the spread between polarisations. r²SCAN misplaces the f levels of Cm, so the transitions from or to them are unreliable.", "The order of its spins splits polarisations that the given structure makes alike, so the spread of the onsets is unsure, and the birefringence may owe something to that order.", "The remaining notes are on the crystal's structure and ground state.", "Without a U, the gap in r²SCAN of a compound with moments on an open d shell can be several times too narrow."]}, "run_times": {"this_property": ["HSE06 single point with band energies (18 atoms, 32 k-points, bands at 2 k-points, spin-polarised): 12 min on 16 vCPUs (Intel Xeon).", "r²SCAN single point with independent-particle optics, 2 runs (18 atoms, 245 k-points, spin-polarised): 4.8 min (1 k-point for the optics, 57 empty bands) and 39 min (85 empty bands, k·p interpolation between the k-points) on 16 vCPUs (Intel Xeon).", "Together these used 15 vCPU-hours."]}}